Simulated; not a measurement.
{"series": "The step along [-12-10] on Co(10-10)", "what_changes": "the terraces' width", "about": "These values are gathered from the members' own records, and the series may have further members that aren't given here. A pair of members is compared in the methods that have both. The methods disagree on it if two put it in opposite orders, each by more than any stated margin, and it's otherwise too close to tell if one is within that margin. Signs are counted likewise. A percentage is null where the mean size is within the margin. Agreement between methods doesn't show that they're right.", "quantities": [{"quantity": "the step's energy, in meV/Å, with its lowest ending", "methods_and_checks": ["Single points in VASP on PBEsol's structures, each stretched to the method's own bulk lattice, at 0 K and with no reconstruction. The slabs are about 18 Å thick, with 0.3 eV of smearing. The method missed our check against 13 measured step energies: r²SCAN+rVV10 was within 20% on Cu, Ag, Pt and Pb, but far off on TiN(111) and Nb(110). Its dipoles were 28% and 76% under two measured ones. For cobalt, r²SCAN+rVV10 may be unreliable. Unlike PBEsol, RPBE and the LDA, it puts the fcc crystal below the hcp one in our runs, and its energies of steps on fcc Co(100) are 53 to 71% above PBEsol's."], "members": [{"member": "7.9 Å, on (20-21)", "r²SCAN+rVV10": 129.4, "PBEsol": 130.7, "RPBE": 107.1, "LDA": 138.7}, {"member": "11.9 Å, on (30-31)", "r²SCAN+rVV10": 129.6, "PBEsol": 129.8, "RPBE": 106.5, "LDA": 137.5}, {"member": "15.8 Å, on (40-41)", "r²SCAN+rVV10": 131.8, "PBEsol": 130.5, "RPBE": 106.4, "LDA": 137.6}], "agreement": {"margin": 3.0, "all methods": {"on_each_member's_sign": {"agree": 3, "disagree": 0}, "on_each_pair's_order": {"agree": 0, "disagree": 0, "too_close_to_tell": 3}}, "PBEsol against r²SCAN+rVV10": {"on_each_member's_sign": {"agree": 3, "disagree": 0}, "on_each_pair's_order": {"agree": 0, "disagree": 0, "too_close_to_tell": 3}, "mean_difference": 0.0667, "mean_absolute_difference_as_percent_of_the_mean_size": 0.7, "mean_absolute_difference_in_changes_between_members_as_percent_of_their_mean_size": null}, "RPBE against r²SCAN+rVV10": {"on_each_member's_sign": {"agree": 3, "disagree": 0}, "on_each_pair's_order": {"agree": 0, "disagree": 0, "too_close_to_tell": 3}, "mean_difference": -23.6, "mean_absolute_difference_as_percent_of_the_mean_size": 18.1, "mean_absolute_difference_in_changes_between_members_as_percent_of_their_mean_size": null}, "LDA against r²SCAN+rVV10": {"on_each_member's_sign": {"agree": 3, "disagree": 0}, "on_each_pair's_order": {"agree": 0, "disagree": 0, "too_close_to_tell": 3}, "mean_difference": 7.67, "mean_absolute_difference_as_percent_of_the_mean_size": 5.9, "mean_absolute_difference_in_changes_between_members_as_percent_of_their_mean_size": null}}}, {"quantity": "the step's dipole, in debye for each period, with its lowest ending", "methods_and_checks": ["Single points in VASP on PBEsol's structures, each stretched to the method's own bulk lattice, at 0 K and with no reconstruction. The slabs are about 18 Å thick, with 0.3 eV of smearing. The method missed our check against 13 measured step energies: r²SCAN+rVV10 was within 20% on Cu, Ag, Pt and Pb, but far off on TiN(111) and Nb(110). Its dipoles were 28% and 76% under two measured ones. For cobalt, r²SCAN+rVV10 may be unreliable. Unlike PBEsol, RPBE and the LDA, it puts the fcc crystal below the hcp one in our runs, and its energies of steps on fcc Co(100) are 53 to 71% above PBEsol's."], "members": [{"member": "7.9 Å, on (20-21)", "r²SCAN+rVV10": -0.006, "PBEsol": -0.024, "RPBE": -0.016, "LDA": -0.026}, {"member": "11.9 Å, on (30-31)", "r²SCAN+rVV10": -0.016, "PBEsol": -0.022, "RPBE": -0.016, "LDA": -0.025}, {"member": "15.8 Å, on (40-41)", "r²SCAN+rVV10": -0.014, "PBEsol": -0.022, "RPBE": -0.011, "LDA": -0.025}], "agreement": {"margin": 0.02, "all methods": {"on_each_member's_sign": {"agree": 0, "disagree": 0, "too_close_to_tell": 3}, "on_each_pair's_order": {"agree": 0, "disagree": 0, "too_close_to_tell": 3}}, "PBEsol against r²SCAN+rVV10": {"on_each_member's_sign": {"agree": 0, "disagree": 0, "too_close_to_tell": 3}, "on_each_pair's_order": {"agree": 0, "disagree": 0, "too_close_to_tell": 3}, "mean_difference": -0.0107, "mean_absolute_difference_as_percent_of_the_mean_size": null, "mean_absolute_difference_in_changes_between_members_as_percent_of_their_mean_size": null}, "RPBE against r²SCAN+rVV10": {"on_each_member's_sign": {"agree": 0, "disagree": 0, "too_close_to_tell": 3}, "on_each_pair's_order": {"agree": 0, "disagree": 0, "too_close_to_tell": 3}, "mean_difference": -0.00233, "mean_absolute_difference_as_percent_of_the_mean_size": null, "mean_absolute_difference_in_changes_between_members_as_percent_of_their_mean_size": null}, "LDA against r²SCAN+rVV10": {"on_each_member's_sign": {"agree": 0, "disagree": 0, "too_close_to_tell": 3}, "on_each_pair's_order": {"agree": 0, "disagree": 0, "too_close_to_tell": 3}, "mean_difference": -0.0133, "mean_absolute_difference_as_percent_of_the_mean_size": null, "mean_absolute_difference_in_changes_between_members_as_percent_of_their_mean_size": null}}}]}